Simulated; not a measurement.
{"formula": "RbF", "space_group": "Fm-3m", "property": "the band gap as a Kohn–Sham gap plus an explicit derivative discontinuity", "method": {"name": "the GLLB-SC potential, starting from the crystal as relaxed in r²SCAN", "program": "GPAW 26.7.0", "run_in": "GLLB-SC", "in_general": "Kuisma and colleagues' potential (2010) models exact exchange, and jumps when an electron is added. It runs self-consistently on the ground state's structure, in any antiferromagnetic order, without spin–orbit coupling. Against measured gaps (Tran and Blaha's list, 2017), at measured cells, ours err by 0.35 eV without bias for 29 common s–p semiconductors. They average 0.8 eV too high for 19 wide-gap insulators, and 0.9 too low for four copper(I) compounds. GPAW gives the levels and the discontinuity, and our own scripts find the band edges. Any check in JDFTx uses pseudopotentials from an atomic solver of our own, since it can't read GPAW's files."}, "structure": {"cell": {"a": 5.636}, "sites": [["Rb", "4a", 0, 0, 0], ["F", "4b", 0.5, 0.5, 0.5]], "relaxed_in": "r²SCAN", "starting_structure": "a measured one from the Crystallography Open Database"}, "values": {"band_gap_in_GLLB-SC_in_eV": 11.33, "excess_of_the_least_direct_gap_over_the_band_gap_in_GLLB-SC_in_eV": 0.2}, "notes_on_the_results": {"notes": ["Band gap in GLLB-SC, by GPAW, on the structure that r²SCAN gave: 11.33 eV, indirect, from X to Γ. The least direct gap is 11.53 eV, at Γ.", "The Kohn–Sham levels lie 8.17 eV apart, and the derivative discontinuity raises the empty ones by 3.15 eV.", "Band gap in r²SCAN itself, by our DFT code in the ground state: 6.37 eV, indirect, from X to Γ."]}, "run_times": {"this_calculation": ["GPAW, GLLB-SC ground state and band-edge search (2 atoms, 6×6×6 k-mesh): 12 s on 16 vCPUs (AMD EPYC)."]}}